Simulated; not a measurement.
{"material": "amorphous Y₂O₃ on monolayer WSe₂", "family": "amorphous insulators on monolayer channels", "design": {"channel": "WSe2", "host": "Y", "guest": null, "share": 0.2, "nitrogen": 0}, "what": "one periodic stack of partly crystallised Y₂O₃ and monolayer WSe₂, with two interfaces", "formula": "W12Y46H8O73Se24", "method": "A stack is periodic, with one perfect trigonal prismatic sheet of 12 formula units between the two faces of a film of the insulator. The film was melted and quenched alone by the learned potential PET-MAD, with every mass set to 25 u, and four hydrogens on each face, which extra anions balance (two H₂O in an oxide). Restraints kept it within 21 Å, the anions apart, and each hydrogen on an anion near its face. That potential, with D3's dispersion, laid the sheet on the film and set the stack's height. Then r²SCAN+rVV10 relaxed its atoms for up to about eight steps at Γ, and r²SCAN at one other k-point lined up the sheet and the film's middle by the potentials at their atoms. The insulator's edges are medians over 6 cells of the glass alone, which PET-MAD quenched and r²SCAN relaxed. They are from PBE0 with 1/ε∞ of exact exchange, in one snapshot of PET-MAD's zero-point and 300 K vibrations. The sheet is cut from the 2H crystal, as r²SCAN+rVV10 relaxes that. Its edges are the free sheet's in HSE06, each moved as spin–orbit coupling moves r²SCAN's. The code is our DFT code, but for the crystal, the spin–orbit shifts and the glass's ε∞, which are VASP's.", "check_against_measurements": {"summary": "This method failed its check, against 20 barriers for holes by photoemission on MoS₂ and WS₂ of one or more layers. A change of insulator was 1.31 eV off (root mean square), where 0.5 was allowed and predicting no change gives 1.28. The values were 1.0 eV off, and the worst, one each of TiO₂ and ZnO, 2.5 eV. Three changes of channel on silica were 0.95 eV off, against 0.57. Six conduction edges by internal photoemission were from 0.4 eV too low to 1.4 eV too high. These figures are from before hydrogen was tethered to the anions in the melt. The channel's gap, which the barrier for electrons subtracts, is unchecked, as are the density, the permittivity and the bonds.", "properties": {}}, "caveats": ["The barriers rest on the dipoles of the film's faces, which the potential and the assumed amount of hydrogen set, and the standard errors leave that out. The potential feels no long-range field, and nothing keeps a film unpolarised. So a stack's barriers are for the film's middle, between faces whose own can differ by 2 eV. An insulator that is grown on a sheet may meet it quite differently, and its screening of the sheet's gap isn't included.", "A stack has a gap if r²SCAN gives it over 0.3 eV at its one k-point. The others are averaged in, and the mean is unsound if they are the majority.", "By our own rule, a cell is partly crystallised if its cations' strongest Bragg peak is over half a perfect crystal's. Glassy ones have 0.15 to 0.4 of it, and some lie between.", "The hybrid's gaps of these glasses can miss those of real films by about 2 eV either way. Silica's is 9.9 eV against a measured 8.9 (Afanas'ev and Stesmans, 2000).", "The quick quench leaves defects in some films, such as molecules of water, or silicon with under four anions."], "this_stack": {"electron_barrier_ev": 2.741, "hole_barrier_ev": 0.961, "r2scan_gap_at_one_k_point_ev": 1.507}, "mean_of_all_stacks": {"electron_barrier_ev": 2.55, "hole_barrier_ev": 1.151, "percent_with_a_gap": 100.0}, "partly_crystallised": true, "strongest_bragg_peak_of_the_cations": 0.648, "closest_pair_across_without_hydrogen": {"atoms": "Se–O", "angstrom": 2.98}, "hydrogens_on_no_anion": 0, "quench_ps": 14.7, "structure_from_learned_potential": {"lattice_angstrom": [[11.424, 0.0, 0.0], [-5.712, 9.894, 0.0], [0.0, 0.0, 26.261]], "sites_fractional": [["W", 0.1585, 0.6598, 0.0664], ["Se", 0.8254, 0.3273, 0.003], ["Se", 0.8246, 0.3275, 0.1291], ["W", 0.326, 0.9943, 0.0659], ["Se", 0.9927, 0.6596, 0.0028], ["Se", 0.9927, 0.6608, 0.1296], ["W", 0.1598, 0.1611, 0.0642], ["Se", 0.825, 0.8266, 0.0028], ["Se", 0.8261, 0.8268, 0.1294], ["W", 0.3258, 0.4933, 0.0656], ["Se", 0.9907, 0.1608, 0.0024], ["Se", 0.9942, 0.1618, 0.1276], ["W", 0.4928, 0.8275, 0.0668], ["Se", 0.1587, 0.4937, 0.0026], ["Se", 0.1602, 0.4938, 0.1296], ["W", 0.4933, 0.3269, 0.0651], ["Se", 0.1591, 0.9924, 0.0019], ["Se", 0.1572, 0.9949, 0.1277], ["W", 0.6592, 0.6602, 0.0663], ["Se", 0.3271, 0.3284, 0.0014], ["Se", 0.3261, 0.3257, 0.1271], ["W", 0.8248, 0.9932, 0.0661], ["Se", 0.493, 0.6612, 0.0032], ["Se", 0.4914, 0.6592, 0.1295], ["W", 0.6588, 0.1597, 0.0664], ["Se", 0.3259, 0.8264, 0.0034], ["Se", 0.3248, 0.8273, 0.1295], ["W", 0.8257, 0.4946, 0.0663], ["Se", 0.4931, 0.1595, 0.0023], ["Se", 0.4925, 0.1611, 0.1291], ["W", 0.9916, 0.8261, 0.0657], ["Se", 0.6602, 0.4949, 0.0025], ["Se", 0.6578, 0.4931, 0.1295], ["W", 0.9924, 0.3285, 0.066], ["Se", 0.6583, 0.9929, 0.0031], ["Se", 0.6594, 0.9936, 0.1303], ["Y", 0.9238, 0.3186, 0.5065], ["O", 0.4547, 0.7144, 0.5305], ["O", 0.0495, 0.8839, 0.7848], ["Y", 0.9285, 0.9784, 0.7363], ["Y", 0.6145, 0.3414, 0.7384], ["O", 0.3021, 0.3498, 0.2338], ["Y", 0.9163, 0.6482, 0.7536], ["Y", 0.256, 0.3265, 0.5232], ["O", 0.644, 0.6809, 0.2488], ["O", 0.9536, 0.3097, 0.3698], ["Y", 0.9551, 0.0235, 0.4964], ["O", 0.6987, 0.5381, 0.7779], ["Y", 0.7352, 0.8634, 0.394], ["O", 0.3825, 0.2191, 0.3056], ["O", 0.3895, 0.5757, 0.3023], ["O", 0.721, 0.5521, 0.5984], ["Y", 0.6243, 0.6788, 0.5132], ["O", 0.1964, 0.7901, 0.5364], ["O", 0.4584, 0.4111, 0.7137], ["O", 0.6371, 0.3634, 0.2539], ["O", 0.9382, 0.6746, 0.2582], ["O", 0.0074, 0.5427, 0.4689], ["O", 0.011, 0.5604, 0.5941], ["O", 0.613, 0.3388, 0.4322], ["Y", 0.0623, 0.8996, 0.3919], ["O", 0.7088, 0.8785, 0.7583], ["O", 0.3796, 0.8839, 0.7513], ["O", 0.4433, 0.1575, 0.5391], ["O", 0.7079, 0.8326, 0.5783], ["O", 0.4029, 0.8894, 0.2913], ["O", 0.2956, 0.013, 0.2335], ["O", 0.71, 0.208, 0.7561], ["O", 0.1137, 0.2475, 0.3108], ["O", 0.0865, 0.5329, 0.7855], ["Y", 0.2552, 0.6651, 0.7266], ["Y", 0.5282, 0.7958, 0.2908], ["Y", 0.5144, 0.1385, 0.2798], ["O", 0.5658, 0.6529, 0.6574], ["O", 0.1145, 0.7491, 0.7058], ["Y", 0.2307, 0.3011, 0.7291], ["O", 0.2442, 0.5716, 0.4176], ["O", 0.1629, 0.4406, 0.7029], ["O", 0.966, 0.0298, 0.4051], ["O", 0.9128, 0.2944, 0.6464], ["Y", 0.4947, 0.4416, 0.63], ["O", 0.5179, 0.8044, 0.3718], ["O", 0.1606, 0.7745, 0.3671], ["Y", 0.805, 0.7616, 0.63], ["Y", 0.4177, 0.5613, 0.3877], ["O", 0.9989, 0.1894, 0.7531], ["Y", 0.8545, 0.4539, 0.2742], ["Y", 0.9628, 0.6732, 0.5215], ["O", 0.0066, 0.832, 0.5946], ["O", 0.1597, 0.0919, 0.7062], ["O", 0.101, 0.5667, 0.2949], ["O", 0.8666, 0.1225, 0.5441], ["Y", 0.1525, 0.7673, 0.6213], ["Y", 0.6002, 0.988, 0.7476], ["O", 0.0873, 0.9361, 0.3058], ["Y", 0.2645, 0.9882, 0.4998], ["O", 0.5393, 0.4664, 0.3536], ["Y", 0.0976, 0.2505, 0.3984], ["Y", 0.8874, 0.1516, 0.2969], ["Y", 0.421, 0.2472, 0.3889], ["O", 0.7575, 0.5853, 0.4884], ["O", 0.2716, 0.0415, 0.4177], ["Y", 0.6139, 0.3653, 0.5158], ["Y", 0.1318, 0.0668, 0.6215], ["O", 0.3037, 0.6166, 0.8994], ["Y", 0.0577, 0.5466, 0.3835], ["O", 0.2563, 0.3314, 0.8159], ["O", 0.3122, 0.3461, 0.4242], ["O", 0.7503, 0.9305, 0.3099], ["Y", 0.1951, 0.1368, 0.2626], ["Y", 0.1909, 0.4395, 0.2673], ["Y", 0.7316, 0.2573, 0.3859], ["O", 0.1596, 0.1027, 0.5365], ["Y", 0.2487, 0.9664, 0.7306], ["Y", 0.501, 0.4412, 0.2728], ["O", 0.8411, 0.4654, 0.7092], ["O", 0.1676, 0.4565, 0.5386], ["O", 0.9209, 0.9994, 0.6509], ["O", 0.9663, 0.3278, 0.2378], ["O", 0.5815, 0.2985, 0.6513], ["O", 0.7562, 0.3195, 0.552], ["O", 0.9618, 0.0306, 0.2391], ["O", 0.4134, 0.1612, 0.7721], ["Y", 0.3848, 0.904, 0.3837], ["Y", 0.1596, 0.7881, 0.2821], ["O", 0.7368, 0.8938, 0.475], ["Y", 0.2583, 0.6581, 0.4968], ["O", 0.8381, 0.4767, 0.3576], ["O", 0.8406, 0.7584, 0.3629], ["Y", 0.7215, 0.5556, 0.4035], ["Y", 0.8703, 0.8149, 0.281], ["Y", 0.7944, 0.0764, 0.6189], ["O", 0.249, 0.3135, 0.6163], ["O", 0.0595, 0.2403, 0.4771], ["O", 0.3962, 0.6241, 0.7733], ["Y", 0.4939, 0.1035, 0.6122], ["O", 0.5168, 0.1177, 0.363], ["O", 0.6003, 0.9782, 0.6671], ["Y", 0.6173, 0.987, 0.4976], ["O", 0.5759, 0.9934, 0.5746], ["O", 0.2874, 0.6768, 0.6397], ["O", 0.8362, 0.7522, 0.7112], ["O", 0.7326, 0.2055, 0.299], ["O", 0.6038, 0.6551, 0.4289], ["Y", 0.5981, 0.6465, 0.7428], ["Y", 0.9369, 0.3358, 0.7352], ["O", 0.4788, 0.4513, 0.539], ["O", 0.0266, 0.8589, 0.4748], ["Y", 0.5069, 0.7869, 0.6122], ["Y", 0.8105, 0.4257, 0.6259], ["O", 0.7532, 0.1735, 0.4553], ["Y", 0.2446, 0.5174, 0.8294], ["Y", 0.1328, 0.4478, 0.6214], ["O", 0.4058, 0.9002, 0.4648], ["O", 0.2863, 0.9926, 0.6418], ["H", 0.3059, 0.0001, 0.198], ["H", 0.9385, 0.0335, 0.204], ["H", 0.9381, 0.3002, 0.2031], ["H", 0.6468, 0.6822, 0.212], ["H", 0.3541, 0.7069, 0.9121], ["H", 0.4403, 0.127, 0.8005], ["H", 0.3278, 0.3165, 0.8273], ["H", 0.0658, 0.9103, 0.8199]]}, "structure_after_r2scan": {"lattice_angstrom": [[11.424, 0.0, 0.0], [-5.712, 9.894, 0.0], [0.0, 0.0, 26.261]], "sites_fractional": [["W", 0.1462, 0.6495, 0.0591], ["Se", 0.8129, 0.3172, 0.9958], ["Se", 0.812, 0.3171, 0.123], ["W", 0.3129, 0.9834, 0.0593], ["Se", 0.9796, 0.6495, 0.9955], ["Se", 0.98, 0.6501, 0.1231], ["W", 0.1473, 0.1509, 0.0582], ["Se", 0.8124, 0.8163, 0.9958], ["Se", 0.8135, 0.8168, 0.1231], ["W", 0.3127, 0.4827, 0.0589], ["Se", 0.9788, 0.1508, 0.9955], ["Se", 0.9808, 0.151, 0.1218], ["W", 0.4796, 0.8164, 0.0595], ["Se", 0.1459, 0.4829, 0.9954], ["Se", 0.1476, 0.484, 0.1231], ["W", 0.4797, 0.3173, 0.0587], ["Se", 0.1463, 0.9826, 0.9953], ["Se", 0.1451, 0.984, 0.1222], ["W", 0.6462, 0.65, 0.0597], ["Se", 0.3136, 0.3176, 0.9945], ["Se", 0.3132, 0.316, 0.122], ["W", 0.8124, 0.983, 0.0593], ["Se", 0.48, 0.6499, 0.9958], ["Se", 0.4784, 0.6489, 0.1232], ["W", 0.6463, 0.1497, 0.0594], ["Se", 0.313, 0.8164, 0.9958], ["Se", 0.3124, 0.8163, 0.123], ["W", 0.8128, 0.484, 0.0595], ["Se", 0.4798, 0.1497, 0.9956], ["Se", 0.4803, 0.1514, 0.1226], ["W", 0.9793, 0.8161, 0.0591], ["Se", 0.6469, 0.4846, 0.9956], ["Se", 0.6454, 0.4829, 0.1232], ["W", 0.9797, 0.3181, 0.0595], ["Se", 0.6459, 0.9829, 0.9957], ["Se", 0.6464, 0.9832, 0.1233], ["Y", 0.9248, 0.3208, 0.5096], ["O", 0.4618, 0.7262, 0.532], ["O", 0.0547, 0.8844, 0.7866], ["Y", 0.9326, 0.9781, 0.7389], ["Y", 0.6187, 0.3423, 0.7399], ["O", 0.3021, 0.3534, 0.2337], ["Y", 0.9205, 0.6501, 0.7549], ["Y", 0.2603, 0.328, 0.5264], ["O", 0.6451, 0.6857, 0.2503], ["O", 0.9574, 0.3148, 0.3705], ["Y", 0.9562, 0.0269, 0.4989], ["O", 0.7034, 0.5386, 0.7796], ["Y", 0.7372, 0.8682, 0.3966], ["O", 0.3852, 0.2242, 0.3074], ["O", 0.3918, 0.5782, 0.3049], ["O", 0.7273, 0.5551, 0.5985], ["Y", 0.6275, 0.6842, 0.5153], ["O", 0.1981, 0.7924, 0.5378], ["O", 0.4628, 0.4124, 0.7156], ["O", 0.6392, 0.3683, 0.2554], ["O", 0.9407, 0.6791, 0.2598], ["O", 0.0052, 0.5412, 0.471], ["O", 0.0145, 0.562, 0.5954], ["O", 0.6164, 0.3444, 0.4342], ["Y", 0.064, 0.904, 0.3941], ["O", 0.7167, 0.8764, 0.7664], ["O", 0.388, 0.8873, 0.7504], ["O", 0.4407, 0.1686, 0.5395], ["O", 0.7125, 0.8361, 0.5797], ["O", 0.4046, 0.8947, 0.2934], ["O", 0.2981, 0.0199, 0.2332], ["O", 0.7132, 0.2057, 0.7554], ["O", 0.1178, 0.2506, 0.3136], ["O", 0.0934, 0.5331, 0.7875], ["Y", 0.2597, 0.6674, 0.7285], ["Y", 0.5288, 0.8, 0.2945], ["Y", 0.5175, 0.1431, 0.2823], ["O", 0.5725, 0.6541, 0.6597], ["O", 0.1198, 0.751, 0.7077], ["Y", 0.2335, 0.3025, 0.7277], ["O", 0.2465, 0.5756, 0.4203], ["O", 0.1664, 0.444, 0.7043], ["O", 0.9686, 0.0349, 0.4072], ["O", 0.9168, 0.2978, 0.6475], ["Y", 0.4997, 0.4455, 0.6324], ["O", 0.5192, 0.8089, 0.3746], ["O", 0.1623, 0.7785, 0.3698], ["Y", 0.8081, 0.7638, 0.6321], ["Y", 0.4197, 0.5644, 0.3905], ["O", 0.0023, 0.1904, 0.7529], ["Y", 0.8572, 0.4578, 0.2772], ["Y", 0.9644, 0.6764, 0.5244], ["O", 0.0093, 0.8317, 0.5964], ["O", 0.1632, 0.0914, 0.7079], ["O", 0.1027, 0.5706, 0.2969], ["O", 0.8607, 0.1211, 0.5456], ["Y", 0.1573, 0.7695, 0.6231], ["Y", 0.6087, 0.9845, 0.7509], ["O", 0.0891, 0.9402, 0.3077], ["Y", 0.2639, 0.9903, 0.5013], ["O", 0.5412, 0.47, 0.3556], ["Y", 0.0997, 0.2553, 0.4018], ["Y", 0.89, 0.1562, 0.3001], ["Y", 0.4241, 0.2517, 0.3913], ["O", 0.7607, 0.5915, 0.4897], ["O", 0.2748, 0.0442, 0.4192], ["Y", 0.619, 0.376, 0.5179], ["Y", 0.1335, 0.0655, 0.6235], ["O", 0.3078, 0.6206, 0.9015], ["Y", 0.0598, 0.5513, 0.3868], ["O", 0.2617, 0.3311, 0.8147], ["O", 0.3148, 0.3495, 0.4268], ["O", 0.7525, 0.9353, 0.3121], ["Y", 0.1974, 0.1407, 0.2651], ["Y", 0.1924, 0.4417, 0.2716], ["Y", 0.7341, 0.2622, 0.3888], ["O", 0.159, 0.104, 0.5389], ["Y", 0.2539, 0.9686, 0.7324], ["Y", 0.5017, 0.4445, 0.275], ["O", 0.8451, 0.4665, 0.7111], ["O", 0.1744, 0.4607, 0.5406], ["O", 0.9254, 0.999, 0.6527], ["O", 0.9698, 0.3313, 0.2386], ["O", 0.5862, 0.3031, 0.6526], ["O", 0.7532, 0.3189, 0.5541], ["O", 0.9643, 0.0348, 0.2397], ["O", 0.4212, 0.1608, 0.7737], ["Y", 0.3875, 0.9105, 0.3877], ["Y", 0.1613, 0.7915, 0.2856], ["O", 0.7394, 0.897, 0.477], ["Y", 0.263, 0.6617, 0.5], ["O", 0.8413, 0.4817, 0.3597], ["O", 0.8431, 0.7635, 0.3647], ["Y", 0.7244, 0.5608, 0.4052], ["Y", 0.8728, 0.8195, 0.2833], ["Y", 0.7993, 0.0784, 0.6227], ["O", 0.2539, 0.3155, 0.6197], ["O", 0.0614, 0.244, 0.4803], ["O", 0.4003, 0.6266, 0.7761], ["Y", 0.4928, 0.1147, 0.6103], ["O", 0.5201, 0.123, 0.3649], ["O", 0.6223, 0.9573, 0.6727], ["Y", 0.6229, 0.9908, 0.5034], ["O", 0.5774, 0.9995, 0.5814], ["O", 0.2912, 0.6789, 0.6413], ["O", 0.8386, 0.7532, 0.7132], ["O", 0.736, 0.2115, 0.3011], ["O", 0.6066, 0.6598, 0.4305], ["Y", 0.605, 0.6487, 0.7458], ["Y", 0.9412, 0.3374, 0.7364], ["O", 0.4823, 0.4592, 0.5415], ["O", 0.0298, 0.8633, 0.4767], ["Y", 0.5124, 0.789, 0.6163], ["Y", 0.8143, 0.4279, 0.6279], ["O", 0.7554, 0.1743, 0.4568], ["Y", 0.2481, 0.5145, 0.8302], ["Y", 0.1365, 0.4522, 0.6231], ["O", 0.4111, 0.9095, 0.4682], ["O", 0.2897, 0.9947, 0.6427], ["H", 0.3094, 0.0018, 0.1983], ["H", 0.9406, 0.0407, 0.205], ["H", 0.9446, 0.3001, 0.2042], ["H", 0.6517, 0.6854, 0.2137], ["H", 0.3781, 0.7135, 0.9028], ["H", 0.4539, 0.1216, 0.7985], ["H", 0.3333, 0.314, 0.824], ["H", 0.0718, 0.9116, 0.8217]]}, "definitions": "The barrier for holes is the channel's valence edge less the insulator's, and that for electrons is the insulator's conduction edge less the channel's. By our own rule, the glass's valence edge passes over one filled level for every 20 anions, which in oxides usually puts it 0.2 to 0.7 eV under the highest, and with nitrogen can put it further. Its conduction edge passes over up to as many empty levels that are spread over fewer than ten atoms.", "run_times": ["r²SCAN and HSE06 on the channel in our DFT code, 2 runs (3 to 12 atoms): 24 to 45 s each on 16 vCPUs (AMD EPYC, Intel Xeon).", "melt, quench and vibrations of the glass with PET-MAD, 6 runs (100 atoms): 794 to 1,457 s each on 4 vCPUs (AMD EPYC, Intel Xeon).", "r²SCAN relaxation of the glass in our DFT code, 6 runs (100 atoms): 71 to 793 s each on 16 vCPUs (AMD EPYC, Intel Xeon).", "levels of the glass in our DFT code, once with HSE06 and twice with dielectric-dependent PBE0, 6 runs (100 atoms): 268 to 374 s each on 16 vCPUs (AMD EPYC, Intel Xeon).", "melt and quench of the film with PET-MAD, 16 runs (127 atoms): 957 to 2,877 s each on 4 vCPUs (AMD EPYC, Intel Xeon).", "relaxation of the sheet on the film with PET-MAD and D3, 16 runs (163 atoms): 288 to 677 s each on 4 vCPUs (AMD EPYC).", "r²SCAN+rVV10 relaxation of the stack in our DFT code, 16 runs (163 atoms): 70 to 214 s each on 16 vCPUs (AMD EPYC, Intel Xeon)."]}